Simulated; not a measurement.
{"formula": "K4ScPu3O8", "space_group": "R-3m", "property": "magnetic ground state among collinear orders", "method": {"name": "r²SCAN", "program": "dft", "known_error": "On compounds of Ce, Yb and the actinides in our tests, it told rightly whether a magnet has a net moment or is an antiferromagnet in 29 of 41, and gave moments to 30 of 43 that have no magnetic order."}, "notes": ["The moments are spins alone, and a site's is that within a sphere whose radius is about 0.4 of its atom's shortest bond.", "A label such as O1 counts that element's sites, in the structure's order.", "The values with spin–orbit coupling rest on a further run, with no atom moved and the spins started along c. All the others leave it out. A small change in an actinide's spin doesn't show that the coupling matters little.", "A partly filled 5f shell has several states in r²SCAN, and a calculation can end in one that is up to 0.1 eV per atom above the lowest, with another gap and another ranking of the magnetic orders.", "The moments on plutonium are the spins alone, without the orbital moment, which opposes the spin and is usually as large or larger. The real moments on plutonium, and their order, may be quite different, or they may vanish. With five 5f electrons plutonium's real moment is about 1 μB at most, and with six it is zero, so a larger spin here doesn't mean a larger real moment.", "r²SCAN puts the filled 5f levels of plutonium too high and the empty ones too low, so the real gap may be much wider than r²SCAN's, as it was by 1.5 to 2 eV in our tests of three dioxides.", "The ground state's two gaps alone don't show whether spin–orbit coupling has inverted the bands.", "With spin–orbit coupling a gap in r²SCAN is usually too narrow, unless the bands are inverted, so it needn't be nearer the real one than the gap without."], "caution": "Some of these results are doubtful; see the notes after them.", "structure": {"cell": {"a": 6.992, "c": 18.566}, "sites": [["K", "3a", 0, 0, 0], ["K", "9e", 0.5, 0, 0], ["Sc", "3b", 0, 0, 0.5], ["Pu", "9d", 0.5, 0, 0.5], ["O", "6c", 0, 0, 0.2327], ["O", "18h", 0.1563, 0.8437, 0.5611]], "relaxed_in": "r²SCAN", "starting_structure": "a calculated one from the Alexandria database"}, "values": {"magnetic_order": "ferromagnetic", "kind_of_order_is_decided_in_this_method": false, "net_moment_μB_per_formula_unit": 15.0, "magnetisation_T": 0.67, "site_moments_μB": {"Pu": 4.36, "O1": -0.06, "O2": -0.03}, "with_spin_orbit": {"sizes_of_spin_moments_μB": {"Pu": 4.19}, "net_spin_moment_μB_per_formula_unit": 14.55}, "without_it_on_the_same_k_points": {"sizes_of_spin_moments_μB": {"Pu": 4.36}, "net_spin_moment_μB_per_formula_unit": 15.0}, "list_of_orders": [{"order": "parallel spins", "energy_meV_per_magnetic_atom": 0}, {"order": "spins opposed in none of the Pu–Pu pairs at 3.50 Å, none at 6.06 Å and all at 6.51 Å", "energy_meV_per_magnetic_atom": 0.4}, {"order": "spins opposed in 1/3 of the Pu–Pu pairs at 3.50 Å, 2/3 at 6.06 Å and 1/3 at 6.51 Å", "energy_meV_per_magnetic_atom": 18.1}, {"order": "spins opposed in 2/3 of the Pu–Pu pairs at 3.50 Å, 2/3 at 6.06 Å and 2/3 at 6.51 Å", "energy_meV_per_magnetic_atom": 32}]}, "ground_state": {"method": "r²SCAN", "program": "dft", "energy_above_hull_meV_per_atom": 22}, "notes_on_the_results": {"notes": ["By their coarse meshes of k-points, the list's energies can be several meV off.", "The magnetic order is undecided, since the lowest states are too close to rank with confidence. One of them has opposed spins and no net moment, and the values are for another.", "This is the lowest state found from seven collinear starts. The list's distances and energies, per Pu, are from rougher runs with fewer k-points, on the structure relaxed from parallel spins. With the full k-points, and relaxed only where that promised a gain, the best other state lies 0.4 meV per Pu higher. The gap depends on the order: in r²SCAN and on the same k-points, another state, with opposed spins and no net moment, has a gap that is 0.20 eV wider. The list leaves out further states, from +32 up."]}}